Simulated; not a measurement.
{"material": "amorphous SiO₂/largely crystalline HfO₂ with an oxide layer of 50% Ba and 50% Ga", "family": "dipole layers between amorphous silica and largely crystalline hafnia", "design": {"dopant": "Ga", "codopant": "Ba", "share": 50}, "added_cations_1e14_per_cm2": {"Ba": 3.63, "Ga": 3.63}, "method": "Learned potentials made this structure. NEP89 quenched the two films, and PET-MAD relaxed them, and then, with every mass set to 25 u, melted the middle of the stack at 5000 K, held it at 3200 K for 4.5 ps, cooled it to 1400 K in 9 ps and then to 100 K, and relaxed it. r²SCAN at 500 eV (PAW, Γ point, dipole correction) then relaxed it for up to 12 steps, towards 0.12 eV/Å. Atoms tagged 0 stayed where the potentials put them, and those tagged 2 moved as one body. The undoped stacks' and crystalline oxides' values were calculated beforehand in the DFT code, with the same PAW files. A threshold shift is the vacuum step of a blank, which is the same stack with a layer of HfO₂, less this stack's.", "check_against_measurements": "This method missed its check: for six elements, differences between mean shifts were 0.32 V off, where 0.25 was allowed and predicting no change gives 0.44. That supports a large change's direction, and not its size. The other quantities are unchecked. No measured shift was compared for Ba. No measured shift was compared for Ga.", "limits": "There is no silicon channel, gate metal or fixed charge, and the layer was put at the interface by hand. The potentials have no explicit long-range electrostatics. PET-MAD's energies favour large dipoles more than r²SCAN's do, so it probably exaggerates differences between layers. The slab's free faces can set its gap. The melt's height is fixed by an assumed volume for each oxide, which the added thickness mostly repeats.", "note": "This is one small glass. Its step scatters from glass to glass by 0.6 to 1.2 V, depending on the layer, so only the mean of many is a prediction. A state's shares are as the DFT code divides it among the atoms, and another division would give other shares.", "zero_of_the_shifts": "The blank only adds HfO₂ to HfO₂, which should shift nothing, yet its vacuum step lies 0.26 ± 0.05 V from that of the stack with no layer, for an unknown cause. So the zero of these shifts is unsure by about that much, and those from the blank were mostly more negative than the measured ones.", "threshold_shift_of_all_cells_V": {"mean": -0.695, "standard_error": 0.082, "cells": 128, "mean_from_the_stack_with_no_layer": -0.43}, "r2SCAN": {"vacuum_step_hafnia_less_silica_eV": -0.838, "slab_gap_eV": 3.94, "highest_filled_state_shares": {"O": 0.95, "Si": 0.0, "Hf": 0.05, "Ba": 0.0, "Ga": 0.0}, "lowest_empty_state_shares": {"O": 0.58, "Si": 0.03, "Hf": 0.21, "Ba": 0.04, "Ga": 0.14}, "threshold_shift_V": -0.755, "largest_force_left_eV_per_angstrom": 0.058, "dopants": {"Ba": {"effective_coordination_number": 6.18, "oxygen_bond_angstrom": 2.746, "share_of_its_oxygens_on_Si": 0.44, "share_of_its_oxygens_on_Hf": 0.52}, "Ga": {"effective_coordination_number": 3.94, "oxygen_bond_angstrom": 1.858, "share_of_its_oxygens_on_Si": 0.33, "share_of_its_oxygens_on_Hf": 0.6}}, "Si_O_Si_bridges": 44, "oxygens_on_one_Si": 8, "O_O_bonds": 0}, "structure_from_the_learned_potentials": {"cell_angstrom": [10.5, 10.5, 29.0], "elements": "O O O Si O Si O Si O O O Si Si O Si O Si O O Si O O O Si Si O O O Si Si O Si O Si O Si O Si O Si O O Si O Si O O O O Si O O O O O O O O O O Si O Si O Si O O O O O Si O O O O O Hf O Hf Hf Hf Hf O O O O Hf O O Hf O O Hf O O Hf O O Hf O O O Hf O O O O Hf O Hf Hf O O O Hf O Hf O Hf O Hf O O Hf O O O O O O O O O O Hf Hf O Hf O Hf O O Hf O Ba Ba O O O O Ga Ba Ba Ga O O O O O Ga Ga O", "tags": "000101100101110000010110110111000110101010011011010010101100001101010001111121112211212122222212221121112121221222111212111222212112112122122112111111111111111111", "positions_angstrom": [[5.747, 2.725, 7.577], [1.735, 3.892, 5.609], [0.318, 4.396, 7.755], [6.384, 2.964, 9.062], [6.294, 5.914, 7.437], [4.87, 3.959, 11.614], [1.234, 3.777, 10.262], [0.259, 4.372, 6.128], [9.318, 0.576, 5.347], [8.047, 5.057, 12.164], [5.131, 6.697, 5.341], [0.453, 7.344, 11.846], [0.624, 4.9, 9.235], [7.319, 6.428, 14.697], [8.843, 1.992, 6.007], [10.344, 5.91, 5.724], [7.461, 5.685, 8.539], [9.013, 8.357, 5.987], [1.593, 8.544, 7.711], [6.333, 9.295, 11.3], [6.5, 4.325, 5.386], [5.509, 8.902, 9.94], [8.25, 1.762, 12.119], [5.953, 2.95, 5.988], [1.645, 7.758, 9.138], [6.504, 8.003, 12.273], [3.918, 0.04, 8.574], [9.768, 5.318, 10.009], [2.033, 1.846, 13.931], [4.256, 8.962, 8.924], [9.634, 3.344, 5.517], [9.035, 6.769, 6.189], [1.346, 0.962, 8.379], [1.711, 4.214, 11.768], [3.31, 4.372, 11.635], [6.416, 5.857, 5.808], [0.568, 7.975, 10.3], [2.049, 9.017, 6.228], [7.051, 1.65, 9.696], [10.226, 0.905, 8.41], [7.449, 6.426, 9.99], [4.352, 7.884, 7.68], [3.193, 3.701, 6.337], [1.675, 6.138, 8.988], [8.68, 5.965, 10.992], [0.735, 9.336, 5.371], [3.038, 8.315, 9.808], [5.444, 5.216, 12.449], [9.304, 1.963, 7.576], [4.786, 1.114, 13.017], [8.743, 6.346, 7.762], [9.842, 10.011, 7.683], [1.117, 5.733, 11.992], [4.4, 3.028, 5.424], [7.737, 9.963, 10.921], [3.531, 5.275, 6.818], [5.303, 3.662, 10.079], [5.467, 1.164, 14.511], [7.236, 1.981, 5.672], [2.794, 10.474, 6.336], [9.833, 9.723, 6.083], [7.792, 6.409, 5.234], [8.213, 1.034, 10.717], [5.196, 2.581, 12.418], [3.943, 6.858, 6.444], [9.652, 0.982, 9.921], [7.516, 4.09, 8.856], [9.333, 7.169, 11.881], [2.828, 7.73, 5.63], [3.059, 2.506, 7.459], [2.815, 0.906, 7.688], [5.406, 10.381, 12.153], [0.896, 0.419, 18.011], [8.821, 0.395, 16.507], [7.722, 2.767, 17.918], [5.687, 7.821, 19.966], [0.514, 5.686, 23.336], [0.76, 1.009, 14.475], [5.922, 3.823, 18.1], [0.374, 1.846, 19.537], [2.265, 8.35, 22.231], [7.512, 5.687, 23.336], [0.226, 2.999, 17.885], [9.35, 0.528, 19.621], [7.514, 6.939, 21.753], [7.446, 8.913, 18.281], [9.263, 8.35, 22.234], [4.592, 5.236, 18.625], [7.511, 4.215, 21.948], [5.76, 3.099, 22.238], [0.512, 9.465, 21.949], [9.261, 4.539, 23.763], [7.514, 0.434, 23.342], [7.511, 1.688, 21.76], [2.194, 6.682, 15.815], [0.513, 0.433, 23.343], [5.767, 9.787, 23.764], [2.263, 4.537, 23.766], [9.203, 4.22, 18.285], [2.358, 2.458, 19.926], [7.516, 9.468, 21.945], [3.606, 7.942, 18.125], [7.699, 7.22, 19.528], [5.802, 4.343, 16.138], [5.758, 1.731, 23.715], [10.093, 8.533, 15.557], [2.261, 6.979, 23.704], [0.418, 6.798, 19.706], [5.763, 6.982, 23.706], [4.012, 5.686, 23.334], [3.623, 8.107, 15.935], [4.009, 4.213, 21.946], [9.261, 9.785, 23.767], [9.264, 1.729, 23.715], [2.03, 9.338, 18.452], [9.306, 8.175, 20.16], [5.385, 9.198, 18.344], [2.26, 1.727, 23.717], [0.225, 10.337, 16.024], [5.76, 4.541, 23.76], [4.213, 1.647, 19.644], [3.662, 10.27, 19.203], [2.155, 9.476, 16.367], [2.261, 3.096, 22.241], [0.512, 6.938, 21.751], [4.013, 6.939, 21.751], [2.265, 9.784, 23.762], [5.6, 3.055, 20.032], [9.265, 6.98, 23.708], [4.785, 10.074, 16.577], [2.122, 8.149, 20.174], [0.512, 1.686, 21.759], [7.316, 5.609, 18.013], [4.477, 2.345, 17.618], [9.261, 3.098, 22.24], [3.714, 6.604, 19.676], [4.01, 1.687, 21.759], [5.766, 8.35, 22.232], [9.211, 5.745, 19.637], [4.015, 0.434, 23.342], [4.017, 9.466, 21.948], [9.481, 3.2, 20.086], [7.985, 0.607, 18.338], [0.513, 4.213, 21.949], [2.321, 4.265, 17.075], [3.58, 7.324, 12.291], [0.614, 7.911, 18.049], [3.156, 1.014, 13.045], [2.004, 5.6, 19.462], [4.496, 8.308, 14.274], [4.336, 1.295, 16.041], [7.018, 9.13, 14.912], [7.666, 3.098, 13.992], [6.464, 6.045, 16.286], [6.055, 0.507, 19.01], [1.49, 3.135, 12.998], [2.897, 2.255, 15.282], [5.598, 7.608, 16.7], [10.213, 5.509, 16.996], [0.426, 7.083, 16.319], [6.851, 6.286, 12.953], [1.28, 8.173, 12.863]]}, "structure_after_r2SCAN": {"cell_angstrom": [10.5, 10.5, 29.0], "elements": "O O O Si O Si O Si O O O Si Si O Si O Si O O Si O O O Si Si O O O Si Si O Si O Si O Si O Si O Si O O Si O Si O O O O Si O O O O O O O O O O Si O Si O Si O O O O O Si O O O O O Hf O Hf Hf Hf Hf O O O O Hf O O Hf O O Hf O O Hf O O Hf O O O Hf O O O O Hf O Hf Hf O O O Hf O Hf O Hf O Hf O O Hf O O O O O O O O O O Hf Hf O Hf O Hf O O Hf O Ba Ba O O O O Ga Ba Ba Ga O O O O O Ga Ga O", "tags": "000101100101110000010110110111000110101010011011010010101100001101010001111121112211212122222212221121112121221222111212111222212112112122122112111111111111111111", "positions_angstrom": [[5.747, 2.725, 7.577], [1.735, 3.892, 5.609], [0.318, 4.396, 7.755], [6.363, 2.994, 9.061], [6.294, 5.914, 7.437], [4.836, 4.062, 11.518], [1.215, 3.819, 10.216], [0.259, 4.372, 6.128], [9.318, 0.576, 5.347], [8.042, 5.105, 12.152], [5.131, 6.697, 5.341], [0.415, 7.435, 11.818], [0.602, 4.944, 9.216], [7.271, 6.617, 14.584], [8.843, 1.992, 6.007], [10.344, 5.91, 5.724], [7.461, 5.685, 8.539], [9.013, 8.357, 5.987], [1.593, 8.544, 7.711], [6.316, 9.366, 11.237], [6.5, 4.325, 5.386], [5.531, 8.929, 9.874], [8.248, 1.787, 12.127], [5.953, 2.95, 5.988], [1.634, 7.789, 9.141], [6.472, 8.08, 12.2], [3.918, 0.04, 8.574], [9.744, 5.36, 9.98], [1.969, 1.953, 13.758], [4.254, 8.969, 8.907], [9.634, 3.344, 5.517], [9.035, 6.769, 6.189], [1.346, 0.962, 8.379], [1.682, 4.319, 11.694], [3.279, 4.482, 11.563], [6.416, 5.857, 5.808], [0.543, 8.049, 10.269], [2.049, 9.017, 6.228], [7.016, 1.694, 9.726], [10.226, 0.905, 8.41], [7.426, 6.444, 9.974], [4.352, 7.884, 7.68], [3.193, 3.701, 6.337], [1.656, 6.175, 8.977], [8.668, 6.003, 10.974], [0.735, 9.336, 5.371], [3.038, 8.332, 9.794], [5.428, 5.326, 12.317], [9.304, 1.963, 7.576], [4.748, 1.224, 12.878], [8.743, 6.346, 7.762], [9.842, 10.011, 7.683], [1.086, 5.827, 11.924], [4.4, 3.028, 5.424], [7.737, 10.003, 10.882], [3.531, 5.275, 6.818], [5.246, 3.761, 9.977], [5.412, 1.321, 14.372], [7.236, 1.981, 5.672], [2.794, 10.474, 6.336], [9.833, 9.723, 6.083], [7.792, 6.409, 5.234], [8.206, 1.075, 10.72], [5.178, 2.682, 12.285], [3.943, 6.858, 6.444], [9.642, 1.013, 9.912], [7.516, 4.09, 8.856], [9.3, 7.233, 11.835], [2.828, 7.73, 5.63], [3.059, 2.506, 7.459], [2.815, 0.906, 7.688], [5.389, 10.494, 12.029], [0.743, 0.679, 17.755], [8.671, 0.701, 16.193], [7.588, 3.058, 17.596], [5.562, 8.111, 19.703], [0.38, 6.019, 23.06], [0.672, 1.124, 14.222], [5.779, 4.1, 17.859], [0.236, 2.154, 19.248], [2.131, 8.684, 21.955], [7.379, 6.02, 23.06], [0.074, 3.268, 17.584], [9.183, 0.871, 19.319], [7.38, 7.272, 21.476], [7.322, 9.225, 18.001], [9.129, 8.683, 21.958], [4.45, 5.521, 18.365], [7.378, 4.548, 21.672], [5.626, 3.432, 21.962], [0.378, 9.798, 21.672], [9.128, 4.872, 23.487], [7.381, 0.768, 23.066], [7.377, 2.021, 21.484], [2.092, 6.932, 15.588], [0.379, 0.767, 23.066], [5.634, 10.12, 23.487], [2.129, 4.87, 23.489], [9.07, 4.513, 18.003], [2.222, 2.759, 19.628], [7.382, 9.801, 21.668], [3.481, 8.221, 17.878], [7.583, 7.529, 19.261], [5.606, 4.596, 15.888], [5.624, 2.064, 23.438], [9.912, 8.773, 15.318], [2.128, 7.312, 23.427], [0.293, 7.121, 19.437], [5.629, 7.315, 23.429], [3.878, 6.02, 23.058], [3.509, 8.377, 15.707], [3.876, 4.546, 21.669], [9.127, 10.119, 23.49], [9.131, 2.062, 23.438], [1.912, 9.629, 18.18], [9.174, 8.498, 19.877], [5.261, 9.483, 18.116], [2.127, 2.06, 23.44], [0.082, 10.556, 15.797], [5.627, 4.874, 23.484], [4.073, 1.933, 19.392], [3.524, 10.565, 18.956], [2.015, 9.731, 16.107], [2.127, 3.429, 21.964], [0.379, 7.271, 21.474], [3.88, 7.272, 21.474], [2.132, 10.118, 23.485], [5.467, 3.355, 19.769], [9.132, 7.313, 23.432], [4.616, 10.298, 16.363], [1.978, 8.465, 19.9], [0.379, 2.02, 21.482], [7.16, 5.859, 17.796], [4.343, 2.618, 17.38], [9.127, 3.432, 21.963], [3.578, 6.891, 19.41], [3.876, 2.021, 21.482], [5.632, 8.684, 21.955], [9.1, 6.071, 19.327], [3.881, 0.767, 23.065], [3.884, 9.8, 21.671], [9.365, 3.532, 19.799], [7.832, 0.916, 18.036], [0.379, 4.547, 21.672], [2.202, 4.523, 16.813], [3.544, 7.357, 12.224], [0.49, 8.195, 17.758], [3.115, 1.144, 12.882], [1.862, 5.911, 19.174], [4.42, 8.546, 14.066], [4.231, 1.519, 15.852], [7.026, 9.31, 14.752], [7.637, 3.139, 14.026], [6.3, 6.282, 16.093], [5.918, 0.811, 18.74], [1.426, 3.27, 12.907], [2.782, 2.408, 15.106], [5.477, 7.863, 16.488], [10.066, 5.762, 16.68], [0.306, 7.332, 16.043], [6.831, 6.372, 12.864], [1.23, 8.256, 12.846]]}, "run_times": ["melt and quench of 2 cells with the learned potential PET-MAD, 64 runs (162 atoms): 2,363 to 5,085 s each on 4 vCPUs (AMD EPYC, Intel Xeon).", "r²SCAN relaxation, 128 runs (162 atoms): 105 to 721 s each on 16 vCPUs (AMD EPYC, Intel Xeon).", "HSE06 single point, 4 runs (162 atoms): 420 to 1,134 s each on 16 vCPUs (AMD EPYC, Intel Xeon)."]}